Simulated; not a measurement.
{"formula": "Ba2CoSi2O7", "space_group": "C2/c", "property": "infrared spectrum", "method": {"name": "r²SCAN+U (U = 2.3 eV on Co), from the harmonic vibrations at Γ and the Born charges, with those charges from Berry phases, and with the electronic permittivity in HSE06", "program": "dft", "known_error": "In our tests of r²SCAN on 200 measured infrared and Raman lines of 41 crystals, half of the frequencies were within 1.6% and nine in ten within 7%, soft ones worst, but no intensity was compared with a measurement; none of those tests was on a magnet."}, "notes": ["In our tests HSE06's electronic permittivity was 5% below the measured one in MnO, and 7 to 25% below PBEsol+U's in four oxides.", "By symmetry, the optical modes are 17Ag + 19Bg, seen in Raman spectra alone; and 16Au + 17Bu, seen in infrared spectra alone.", "Only a few kinds of bond are examined in naming a mode's motion, so it may also stretch others.", "The lines are at their harmonic, transverse frequencies. Stability away from Γ wasn't calculated. Intensities are areas, averaged over directions and for a mole of the formula as it's written. A relative one has the largest as 100, and is null where symmetry forbids the line. Brackets give the direction of the field that is absorbed. Only the main shares of the kinetic energy are given.", "The remaining notes are on the crystal's structure and ground state.", "In our tests on oxides, the gap in r²SCAN with a U missed measured ones by 0.5 eV on average, and was about as often too wide as too narrow.", "r²SCAN+U can choose the wrong magnetic order, or give one to a crystal that really has none."], "caution": "Some of these results are doubtful; see the notes after them.", "values": {"infrared_active_lines": 33, "strongest_line_cm-1": 895, "its_intensity_km_per_mol": 1492, "total_intensity_km_per_mol": 7332, "highest_polar_longitudinal_frequency_cm-1": 1048, "lines": [{"frequency_cm-1": 69, "symmetry": "Bg", "relative_intensity": null, "raman_active": true, "kinetic_energy": "O 47%, Co 24%, Ba 20%"}, {"frequency_cm-1": 76, "symmetry": "Ag", "relative_intensity": null, "raman_active": true, "kinetic_energy": "Ba 93%"}, {"frequency_cm-1": 76, "symmetry": "Au (∥ b)", "relative_intensity": 0, "raman_active": false, "kinetic_energy": "Ba 94%"}, {"frequency_cm-1": 86, "symmetry": "Bu (⊥ b)", "relative_intensity": 0, "raman_active": false, "kinetic_energy": "Ba 90%"}, {"frequency_cm-1": 88, "symmetry": "Bg", "relative_intensity": null, "raman_active": true, "kinetic_energy": "Ba 85%"}, {"frequency_cm-1": 94, "symmetry": "Bg", "relative_intensity": null, "raman_active": true, "kinetic_energy": "Ba 74%"}, {"frequency_cm-1": 99, "symmetry": "Ag", "relative_intensity": null, "raman_active": true, "kinetic_energy": "Ba 90%"}, {"frequency_cm-1": 102, "symmetry": "Ag", "relative_intensity": null, "raman_active": true, "kinetic_energy": "Ba 80%"}, {"frequency_cm-1": 103, "symmetry": "Bu (⊥ b)", "relative_intensity": 4, "raman_active": false, "kinetic_energy": "Ba 37%, Co 29%, O 25%"}, {"frequency_cm-1": 111, "symmetry": "Bg", "relative_intensity": null, "raman_active": true, "kinetic_energy": "Ba 87%"}, {"frequency_cm-1": 117, "symmetry": "Bu (⊥ b)", "relative_intensity": 9, "raman_active": false, "kinetic_energy": "Ba 42%, O 23%, Co 22%"}, {"frequency_cm-1": 123, "symmetry": "Au (∥ b)", "relative_intensity": 0, "raman_active": false, "kinetic_energy": "Ba 95%"}, {"frequency_cm-1": 130, "symmetry": "Bg", "relative_intensity": null, "raman_active": true, "kinetic_energy": "Co 49%, O 24%, Si 19%"}, {"frequency_cm-1": 131, "symmetry": "Ag", "relative_intensity": null, "raman_active": true, "kinetic_energy": "O 40%, Co 35%, Ba 15%"}, {"frequency_cm-1": 146, "symmetry": "Bu (⊥ b)", "relative_intensity": 0, "raman_active": false, "kinetic_energy": "O 89%", "motion": "bends Si₂O₇ groups"}, {"frequency_cm-1": 151, "symmetry": "Ag", "relative_intensity": null, "raman_active": true, "kinetic_energy": "O 62%, Co 23%"}, {"frequency_cm-1": 153, "symmetry": "Au (∥ b)", "relative_intensity": 10, "raman_active": false, "kinetic_energy": "Co 44%, Ba 38%, O 16%"}, {"frequency_cm-1": 159, "symmetry": "Bu (⊥ b)", "relative_intensity": 21, "raman_active": false, "kinetic_energy": "O 72%"}, {"frequency_cm-1": 167, "symmetry": "Bg", "relative_intensity": null, "raman_active": true, "kinetic_energy": "O 58%, Ba 21%, Si 17%"}, {"frequency_cm-1": 168, "symmetry": "Au (∥ b)", "relative_intensity": 0, "raman_active": false, "kinetic_energy": "O 74%, Si 20%", "motion": "turns Si₂O₇ groups"}, {"frequency_cm-1": 175, "symmetry": "Ag", "relative_intensity": null, "raman_active": true, "kinetic_energy": "O 62%, Si 24%", "motion": "shifts Si₂O₇ groups"}, {"frequency_cm-1": 180, "symmetry": "Bu (⊥ b)", "relative_intensity": 12, "raman_active": false, "kinetic_energy": "O 63%", "motion": "turns Si₂O₇ groups"}, {"frequency_cm-1": 182, "symmetry": "Bg", "relative_intensity": null, "raman_active": true, "kinetic_energy": "O 72%, Co 16%"}, {"frequency_cm-1": 192, "symmetry": "Ag", "relative_intensity": null, "raman_active": true, "kinetic_energy": "O 84%", "motion": "bends Si₂O₇ groups"}, {"frequency_cm-1": 193, "symmetry": "Au (∥ b)", "relative_intensity": 9, "raman_active": false, "kinetic_energy": "O 58%, Si 18%, Co 17%"}, {"frequency_cm-1": 205, "symmetry": "Bg", "relative_intensity": null, "raman_active": true, "kinetic_energy": "O 73%, Si 16%"}, {"frequency_cm-1": 207, "symmetry": "Au (∥ b)", "relative_intensity": 6, "raman_active": false, "kinetic_energy": "O 68%", "motion": "bends Si₂O₇ groups"}, {"frequency_cm-1": 215, "symmetry": "Ag", "relative_intensity": null, "raman_active": true, "kinetic_energy": "O 81%", "motion": "bends Si₂O₇ groups"}, {"frequency_cm-1": 228, "symmetry": "Au (∥ b)", "relative_intensity": 0, "raman_active": false, "kinetic_energy": "O 97%", "motion": "bends Si₂O₇ groups"}, {"frequency_cm-1": 280, "symmetry": "Bg", "relative_intensity": null, "raman_active": true, "kinetic_energy": "O 74%, Co 24%"}, {"frequency_cm-1": 283, "symmetry": "Bu (⊥ b)", "relative_intensity": 8, "raman_active": false, "kinetic_energy": "O 65%, Co 27%"}, {"frequency_cm-1": 284, "symmetry": "Bg", "relative_intensity": null, "raman_active": true, "kinetic_energy": "O 74%, Si 18%", "motion": "bends Si₂O₇ groups"}, {"frequency_cm-1": 297, "symmetry": "Bg", "relative_intensity": null, "raman_active": true, "kinetic_energy": "O 58%, Co 27%"}, {"frequency_cm-1": 302, "symmetry": "Bu (⊥ b)", "relative_intensity": 12, "raman_active": false, "kinetic_energy": "O 49%, Co 28%, Si 23%"}, {"frequency_cm-1": 335, "symmetry": "Bu (⊥ b)", "relative_intensity": 3, "raman_active": false, "kinetic_energy": "O 76%, Co 19%", "motion": "bends Si₂O₇ groups"}, {"frequency_cm-1": 342, "symmetry": "Ag", "relative_intensity": null, "raman_active": true, "kinetic_energy": "O 94%", "motion": "bends Si₂O₇ groups"}, {"frequency_cm-1": 362, "symmetry": "Au (∥ b)", "relative_intensity": 0, "raman_active": false, "kinetic_energy": "O 93%", "motion": "bends Si₂O₇ groups"}, {"frequency_cm-1": 420, "symmetry": "Ag", "relative_intensity": null, "raman_active": true, "kinetic_energy": "O 83%", "motion": "bends Si₂O₇ groups"}, {"frequency_cm-1": 432, "symmetry": "Bu (⊥ b)", "relative_intensity": 21, "raman_active": false, "kinetic_energy": "O 91%", "motion": "bends Si₂O₇ groups"}, {"frequency_cm-1": 438, "symmetry": "Bu (⊥ b)", "relative_intensity": 49, "raman_active": false, "kinetic_energy": "O 60%, Si 40%", "motion": "bends Si₂O₇ groups"}, {"frequency_cm-1": 441, "symmetry": "Bg", "relative_intensity": null, "raman_active": true, "kinetic_energy": "O 93%", "motion": "bends Si₂O₇ groups"}, {"frequency_cm-1": 446, "symmetry": "Au (∥ b)", "relative_intensity": 0, "raman_active": false, "kinetic_energy": "O 81%, Si 19%", "motion": "bends Si₂O₇ groups"}, {"frequency_cm-1": 453, "symmetry": "Au (∥ b)", "relative_intensity": 5, "raman_active": false, "kinetic_energy": "O 94%", "motion": "bends Si₂O₇ groups"}, {"frequency_cm-1": 468, "symmetry": "Ag", "relative_intensity": null, "raman_active": true, "kinetic_energy": "O 94%", "motion": "bends Si₂O₇ groups"}, {"frequency_cm-1": 471, "symmetry": "Ag", "relative_intensity": null, "raman_active": true, "kinetic_energy": "O 72%, Si 19%", "motion": "bends Si₂O₇ groups"}, {"frequency_cm-1": 477, "symmetry": "Bg", "relative_intensity": null, "raman_active": true, "kinetic_energy": "O 62%, Si 34%", "motion": "bends Si₂O₇ groups"}, {"frequency_cm-1": 478, "symmetry": "Au (∥ b)", "relative_intensity": 0, "raman_active": false, "kinetic_energy": "O 86%", "motion": "bends Si₂O₇ groups"}, {"frequency_cm-1": 510, "symmetry": "Bu (⊥ b)", "relative_intensity": 2, "raman_active": false, "kinetic_energy": "O 73%, Si 19%", "motion": "bends Si₂O₇ groups"}, {"frequency_cm-1": 525, "symmetry": "Bg", "relative_intensity": null, "raman_active": true, "kinetic_energy": "O 78%, Si 18%", "motion": "bends Si₂O₇ groups"}, {"frequency_cm-1": 539, "symmetry": "Bu (⊥ b)", "relative_intensity": 8, "raman_active": false, "kinetic_energy": "O 81%", "motion": "bends Si₂O₇ groups"}, {"frequency_cm-1": 543, "symmetry": "Au (∥ b)", "relative_intensity": 15, "raman_active": false, "kinetic_energy": "O 65%, Si 31%", "motion": "bends Si₂O₇ groups"}, {"frequency_cm-1": 548, "symmetry": "Bg", "relative_intensity": null, "raman_active": true, "kinetic_energy": "O 78%", "motion": "bends Si₂O₇ groups"}, {"frequency_cm-1": 558, "symmetry": "Ag", "relative_intensity": null, "raman_active": true, "kinetic_energy": "O 68%, Si 32%", "motion": "bends Si₂O₇ groups"}, {"frequency_cm-1": 630, "symmetry": "Au (∥ b)", "relative_intensity": 6, "raman_active": false, "kinetic_energy": "O 51%, Si 49%", "motion": "stretches Si–O symmetrically"}, {"frequency_cm-1": 646, "symmetry": "Ag", "relative_intensity": null, "raman_active": true, "kinetic_energy": "O 53%, Si 46%", "motion": "stretches Si–O symmetrically"}, {"frequency_cm-1": 817, "symmetry": "Bg", "relative_intensity": null, "raman_active": true, "kinetic_energy": "O 85%", "motion": "stretches Si–O"}, {"frequency_cm-1": 817, "symmetry": "Bu (⊥ b)", "relative_intensity": 52, "raman_active": false, "kinetic_energy": "O 85%", "motion": "stretches Si–O"}, {"frequency_cm-1": 892, "symmetry": "Au (∥ b)", "relative_intensity": 2, "raman_active": false, "kinetic_energy": "O 78%, Si 22%", "motion": "stretches Si–O symmetrically"}, {"frequency_cm-1": 892, "symmetry": "Ag", "relative_intensity": null, "raman_active": true, "kinetic_energy": "O 77%, Si 23%", "motion": "stretches Si–O symmetrically"}, {"frequency_cm-1": 895, "symmetry": "Bu (⊥ b)", "relative_intensity": 100, "raman_active": false, "kinetic_energy": "O 55%, Si 45%", "motion": "stretches Si–O antisymmetrically"}, {"frequency_cm-1": 902, "symmetry": "Ag", "relative_intensity": null, "raman_active": true, "kinetic_energy": "O 57%, Si 43%", "motion": "stretches Si–O antisymmetrically"}, {"frequency_cm-1": 906, "symmetry": "Bg", "relative_intensity": null, "raman_active": true, "kinetic_energy": "O 54%, Si 46%", "motion": "stretches Si–O antisymmetrically"}, {"frequency_cm-1": 958, "symmetry": "Au (∥ b)", "relative_intensity": 9, "raman_active": false, "kinetic_energy": "O 57%, Si 43%", "motion": "stretches Si–O antisymmetrically"}, {"frequency_cm-1": 960, "symmetry": "Bu (⊥ b)", "relative_intensity": 38, "raman_active": false, "kinetic_energy": "O 81%, Si 19%", "motion": "stretches Si–O antisymmetrically"}, {"frequency_cm-1": 961, "symmetry": "Bg", "relative_intensity": null, "raman_active": true, "kinetic_energy": "O 74%, Si 26%", "motion": "stretches Si–O antisymmetrically"}, {"frequency_cm-1": 975, "symmetry": "Au (∥ b)", "relative_intensity": 85, "raman_active": false, "kinetic_energy": "O 53%, Si 47%", "motion": "stretches Si–O antisymmetrically"}, {"frequency_cm-1": 977, "symmetry": "Bu (⊥ b)", "relative_intensity": 2, "raman_active": false, "kinetic_energy": "O 61%, Si 39%", "motion": "stretches Si–O antisymmetrically"}, {"frequency_cm-1": 980, "symmetry": "Ag", "relative_intensity": null, "raman_active": true, "kinetic_energy": "O 54%, Si 46%", "motion": "stretches Si–O antisymmetrically"}, {"frequency_cm-1": 981, "symmetry": "Bg", "relative_intensity": null, "raman_active": true, "kinetic_energy": "O 68%, Si 32%", "motion": "stretches Si–O antisymmetrically"}]}, "structure": {"cell": {"a": 8.469, "b": 10.742, "c": 8.485, "beta": 111.44}, "sites": [["Ba", "8f", 0.2265, 0.0419, 0.4737], ["Co", "4e", 0, 0.7423, 0.25], ["Si", "8f", 0.1135, 0.2823, 0.1378], ["O", "4e", 0, 0.3332, 0.25], ["O", "8f", 0.0272, 0.353, 0.9565], ["O", "8f", 0.1099, 0.1329, 0.1321], ["O", "8f", 0.2001, 0.1563, 0.7637]], "relaxed_in": "r²SCAN+U (U = 2.3 eV on Co)", "starting_structure": "a measured one from the Crystallography Open Database"}, "ground_state": {"method": "r²SCAN+U", "program": "dft", "energy_above_hull_meV_per_atom": 0, "magnetic_order": "antiferromagnetic"}, "notes_on_the_results": {"notes": ["The second strongest line, at 975 cm⁻¹, is 85% as strong as the strongest, so a small error could make them change places.", "The Born charges, as means over directions and each element's atoms, are 2.68 for Ba, 2.06 for Co, 3.00 for Si and −1.92 for O. A line's dipole needn't follow from the mean Born charges, since their principal values run from 1.52 to 2.42 for Co and from −3.15 to −1.38 for O."]}, "run_times": {"this_property": ["r²SCAN+U finite-difference Γ-point phonons with their ground state (24 atoms, 30 k-points, spin-polarised): 29 min on 16 vCPUs (Intel Xeon).", "r²SCAN+U single point with Berry-phase polarisation, 39 runs (24 atoms, 48 k-points, spin-polarised): 11 to 79 s each on 16 vCPUs, summing to 22 min.", "HSE06 single point (24 atoms, 9 k-points, spin-polarised): 2.6 min on 16 vCPUs (Intel Xeon).", "HSE06 DFPT permittivity and Born charges with their ground state (24 atoms, 9 k-points, further k-points of its own for the field's response, spin-polarised): 5.0 min on 32 vCPUs (Intel Xeon).", "Together these used 17 vCPU-hours."]}}